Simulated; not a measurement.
{"formula": "HfS2", "space_group": "P-3m1", "property": "a dopant's or impurity's charge states, levels and formation energy", "of": {"defect": "In on Hf's site"}, "series": ["Guests on Hf's site in HfS2 (P-3m1)", "In on Hf's site in different crystals"], "results": {"r²SCAN+rVV10": {"method": {"name": "r²SCAN+rVV10 supercell at one k-point, searched from several starting structures in PBEsol, corrected for its size, and set against HSE06's band edges", "program": "VASP 6.6.1 for the supercells and the alignment of the band edges, and our DFT code for the host's permittivities, gap in HSE06 and competing phases, with our own scripts for the search, the relaxations and the size correction", "known_error": "As it's run here, 23 levels of single acceptors were 0.20 eV from measured ones on average, or 48% of their mean depth, and mostly too deep. It gave no value for 1 more, which may be the harder ones. The tests of the method as it's run here weren't blind: the calculation, and our rules for which values count, were refined after results on those cases had been seen, though nothing was fitted to them. With earlier builds and no larger supercell, a blind test missed our pass mark on 15 acceptors, whose depths were 0.20 eV from measured ones on average (75% of the mean depth), and mostly too large. Localised holes have come out as much as 0.8 eV too deep, which for Zn in Ga₂O₃ was 108% of the measured depth. Formation energies were checked only for 8 interstitial 3d metals in Si, and were 0.43 eV (16%) from measured ones on average, and mostly too low.", "formation_energies": "They are VASP's, all lowered by 0.10 eV, which is our DFT code's difference from it on single points at a charge of −1, each with its own elements. That is because VASP's PAW files here are lighter."}, "values": {"host_band_gap_in_HSE06_eV": 1.85, "stable_charges": [0, -1], "further_charges_may_be_stable": true, "transition_levels": [{"charges": "0/-1", "above_valence_band_eV": null, "below_conduction_band_eV": null}], "formation_energy_with_fermi_level_at_valence_band_top_eV": {"0": null, "-1": 1.68}, "formation_energy_with_fermi_level_in_mid_gap_eV": 0.75, "growth_for_these_energies": {"favours_the_defect": "most", "chemical_potentials_from_elements_at_0_K_eV": {"In": -1.7, "Hf": -5.1}, "in_equilibrium_with": ["solid In₂S₃ from the Materials Project", "solid HfS₃ from the Materials Project"]}, "unpaired_electrons": {"0": 1, "-1": 0}}, "bader_charges": {"method": "Bader's partition of r²SCAN+rVV10's density in our DFT code, on VASP's structures and spins, in units of e. They are usually much smaller than formal charges.", "by_the_cell's_charge": {"−1": {"guest": 1.45, "atom_that_it_replaces": 2.25, "nearest_neighbours": [{"element": "S", "count": 6, "mean_charge": -1.09, "in_the_perfect_crystal": -1.12}]}}}, "second_code": {"method": "Our DFT code repeated the stable states in r²SCAN+rVV10 as single points on VASP's structures and spins, with its own PAW files and its own energies of the elements. It then searched each for a lower electronic state, with the spin free and the atoms held. The structures, the band edges, any change in a larger supercell and any hydrogen-like estimate are taken from the first calculation, so those aren't checked. For a localised carrier only the closed shell at its structure was repeated, since its energy is taken from that.", "formation_energy_from_the_elements_in_mid_gap": {"VASP_eV": 4.26, "dft_eV": 4.15, "difference_as_percent": -2.4}, "search_by_charge": {"−1": "It found no state more than 0.05 eV lower."}}}, "HSE06": {"method": {"name": "HSE06 supercell at one k-point, with the atoms relaxed from where r²SCAN+rVV10 left them after a search in PBEsol, and corrected for its size", "program": "Our DFT code, after the semilocal runs in VASP 6.6.1, with our own scripts for the search, the relaxations and the size correction", "known_error": "As it's run here, 22 levels of single acceptors were 0.12 eV from measured ones on average, or 29% of their mean depth. It gave no value for 2 more, which may be the harder ones. The tests of the method as it's run here weren't blind: the calculation, and our rules for which values count, were refined after results on those cases had been seen, though nothing was fitted to them. It usually binds a localised hole less deeply than the study in r²SCAN does."}, "values": {"host_band_gap_eV": 1.86, "stable_charges": [0, -1], "further_charges_may_be_stable": true, "transition_levels": [{"charges": "0/-1", "rests_on": "a hydrogen-like model with r²SCAN's band mass", "above_valence_band_eV": 0.03, "below_conduction_band_eV": 1.83, "kind": "shallow acceptor"}]}}, "DD-RSH-CAM": {"method": {"name": "DD-RSH-CAM supercell at one k-point, with the atoms relaxed from where r²SCAN+rVV10 left them after a search in PBEsol, and corrected for its size", "program": "Our DFT code, after the semilocal runs in VASP 6.6.1, with our own scripts for the search, the relaxations and the size correction", "known_error": "As it's run here, 20 levels of single acceptors were 0.53 eV from measured ones on average, or 122% of their mean depth, and mostly too deep. We count that as a miss. It gave no value for 4 more, which may be the harder ones. The tests of the method as it's run here weren't blind: the calculation, and our rules for which values count, were refined after results on those cases had been seen, though nothing was fitted to them. Localised holes have come out over 1 eV too deep, which for Li in MgO is over 150% of the measured depth."}, "values": {"host_band_gap_eV": 2.07, "stable_charges": [1, -1], "further_charges_may_be_stable": true, "transition_levels": [{"charges": "+1/-1", "above_valence_band_eV": 0.09, "below_conduction_band_eV": 1.98}]}}}, "formation_energy_from_the_elements_in_mid_gap": {"about": "The guest comes from its element at 0 K, and any atom that it replaces returns to its own, so no compound limits their chemical potentials. The Fermi level is in the middle of HSE06's gap, and each method has its own lowest charge there. The elements have r²SCAN's structures and magnetic orders in each method, but for weak moments and moves worth under 0.05 eV, and any change that r²SCAN found in a larger supercell is added in each. Unless it's noted otherwise, the r²SCAN and rev-vdW-DF2 values are VASP's, shifted by our DFT code's difference from it on single points in r²SCAN. The HSE06 value comes from the same code and supercells as its levels, with no dispersion forces. The rev-vdW-DF2 value comes from single points in VASP on r²SCAN's structures and spins, at each charge within 0.5 eV of the lowest in r²SCAN. HSE06's and rev-vdW-DF2's formation energies haven't been checked against measurements. HSE06's value rests on elemental Hf, and a hybrid is poorly suited to a metal with partly filled d bands.", "r²SCAN+rVV10": {"program": "VASP, shifted towards our DFT code", "charge": -1, "energy_eV": 4.15}, "HSE06": {"program": "our DFT code", "charge": -1, "energy_eV": 4.38, "by_charge_with_fermi_level_at_valence_band_top_eV": {"−1": 5.32}}, "rev-vdW-DF2": {"program": "VASP, shifted towards our DFT code", "charge": -1, "energy_eV": 4.04}, "agreement": {"on_the_sign": "they agree", "spread_eV": 0.34, "spread_as_percent_of_the_mean_size": 8}}, "explaining_quantities": {"about": "These are for the first supercell, and the charges that came out stable, except those whose energy is only an estimate. Each functional relaxes from the last one's structure, and stops once it's predicted to gain under 8 meV more (16 in r²SCAN, after its first step), so distances may be a few hundredths of an Å off its own minimum, or still the last one's. One k-point can split bonds that should be equal, by as much as 6% for a soft centre in a narrow gap, and so a splitting of that size doesn't show a real distortion. A guest's move off its site may be false too. Orbitals are Kohn–Sham ones at the supercell's one k-point, which misses the band edges, and count from that functional's own valence-band top with no correction for the cell's charge, so they aren't transition levels. The nearest atoms needn't all be bonded.", "host_band_edges_on_r²SCAN+rVV10's_structure_with_the_mean_potentials_aligned": {"r²SCAN+rVV10": {"valence_band_top_eV": 0.0, "conduction_band_bottom_eV": 1.35}, "HSE06": {"valence_band_top_eV": -0.3, "conduction_band_bottom_eV": 1.55}}, "host_static_permittivity_in_r²SCAN_principal_values": [5.4, 35.5, 35.5], "r²SCAN+rVV10": {"moments_and_shares": "within VASP's atomic spheres", "nearest_atoms_of_the_replaced_atom_Å": {"S": [2.54, 2.54, 2.54, 2.54, 2.54, 2.54]}, "by_charge": {"0": {"is_settled": false, "nearest_atoms_Å": {"S": [2.55, 2.58, 2.6, 2.6, 2.64, 2.66]}, "guest_off_its_site_Å": 0.16, "largest_move_of_a_host_atom_Å": 0.15, "percent_of_the_trapped_carrier_on_the_guest": 3}, "-1": {"nearest_atoms_Å": {"S": [2.61, 2.61, 2.61, 2.61, 2.62, 2.62]}, "guest_off_its_site_Å": 0.0, "largest_move_of_a_host_atom_Å": 0.08, "the_cell's_moment_μB": 0, "highest_filled_orbital": {"eV": -0.06, "percent_on_the_guest": 0}, "lowest_empty_orbital": {"eV": 1.49, "percent_on_the_guest": 0}}}}, "HSE06": {"moments_and_shares": "Hirshfeld's and Voronoi's, in our DFT code", "nearest_atoms_of_the_replaced_atom_Å": {"S": [2.54, 2.54, 2.54, 2.54, 2.54, 2.54]}, "by_charge": {"-1": {"nearest_atoms_Å": {"S": [2.61, 2.61, 2.61, 2.61, 2.61, 2.62]}, "guest_off_its_site_Å": 0.0, "largest_move_of_a_host_atom_Å": 0.07, "the_cell's_moment_μB": 0, "highest_filled_orbital": {"eV": -0.07, "percent_on_the_guest": 0}, "lowest_empty_orbital": {"eV": 2.01, "percent_on_the_guest": 0}}}}, "DD-RSH-CAM": {"moments_and_shares": "Hirshfeld's and Voronoi's, in our DFT code", "nearest_atoms_of_the_replaced_atom_Å": {"S": [2.54, 2.54, 2.54, 2.54, 2.54, 2.54]}, "by_charge": {"+1": {"nearest_atoms_Å": {"S": [2.42, 2.44, 2.45, 2.55, 3.22, 3.43]}, "guest_off_its_site_Å": 1.03, "largest_move_of_a_host_atom_Å": 1.3, "the_cell's_moment_μB": 0, "highest_filled_orbital": {"eV": -0.32, "percent_on_the_guest": 0}, "lowest_empty_orbital": {"eV": 1.99, "percent_on_the_guest": 3}}, "-1": {"nearest_atoms_Å": {"S": [2.61, 2.61, 2.61, 2.61, 2.62, 2.62]}, "guest_off_its_site_Å": 0.0, "largest_move_of_a_host_atom_Å": 0.08, "the_cell's_moment_μB": 0, "highest_filled_orbital": {"eV": -0.07, "percent_on_the_guest": 0}, "lowest_empty_orbital": {"eV": 2.22, "percent_on_the_guest": 0}}}}}, "structure": {"host": {"relaxed_in": "r²SCAN+rVV10", "relaxed_by": "our DFT code", "cell": {"a": 3.63, "c": 5.88}, "sites": [["Hf", "1a", 0, 0, 0], ["S", "2d", "1/3", "2/3", 0.2446]], "starting_structure": "a calculated one from the Materials Project"}, "defect_in_r²SCAN+rVV10": {"supercell_vectors_Å": [[10.891, 0.0, 0.0], [5.446, 9.432, 0.0], [0.0, 0.0, 11.76]], "the_16_nearest_atoms_from_the_guest_by_charge_Å": {"0, not settled": [["S", -0.09, -2.09, -1.46], ["S", 1.83, -0.97, 1.53], ["S", -0.11, 2.22, 1.34], ["S", -1.89, 1.21, -1.32], ["S", 1.81, 1.19, -1.5], ["S", -1.94, -0.96, 1.54], ["Hf", 1.71, -2.97, 0.05], ["Hf", 3.52, 0.15, -0.02], ["Hf", -1.91, -2.98, 0.08], ["Hf", 1.76, 3.29, -0.11], ["Hf", -3.74, 0.12, 0.16], ["Hf", -1.94, 3.36, 0.01], ["S", 3.53, -1.97, -1.42], ["S", -0.08, -4.06, 1.49], ["S", 3.48, 2.23, 1.43], ["S", -3.7, -1.91, -1.37]], "-1": [["S", 0.0, 2.16, 1.46], ["S", 1.87, -1.08, 1.46], ["S", -1.87, 1.08, -1.47], ["S", 0.0, -2.16, -1.47], ["S", -1.87, -1.08, 1.48], ["S", 1.87, 1.08, -1.48], ["Hf", -3.6, 0.0, 0.0], ["Hf", -1.8, -3.12, 0.01], ["Hf", 3.6, 0.0, -0.01], ["Hf", 1.8, 3.12, -0.01], ["Hf", -1.8, 3.12, 0.0], ["Hf", 1.81, -3.12, -0.01], ["S", 3.63, 2.09, 1.43], ["S", -3.63, -2.09, -1.44], ["S", -3.63, 2.1, 1.44], ["S", 0.0, -4.2, 1.44]]}}}, "notes": {"on all the methods": ["Charges from +1 to −1 were calculated, in a supercell of 54 atoms whose images lie 10.9 Å apart. There, at one mean-value k-point, away from Γ, VASP relaxed 29 defect structures with PBEsol, and then, with r²SCAN+rVV10, the best at each charge that the defect held. A relaxation stops, often at its first step in the second functional, once it is predicted to gain under 4 meV more in the first or 8 meV in the second (16 after its first step), and that gain is counted. One that runs out of steps may have up to 50 meV left. The size correction (after Kumagai and Oba) uses a static permittivity of 5 to 36 by axis. Of the structures in PBEsol, 16 began from random distortions, at charges of +1 and −1, and eleven of these came to no usable end. Where PBEsol left other forms near the best there, the lowest few were relaxed in r²SCAN+rVV10 too. Last, one in PBEsol began from the best structure of a nearby charge. That stage, with its finds carried to nearby charges, lowered the first supercell's own state by 0.09 eV at +1.", "Only the nearest neighbours are listed, so longer bonds may be left out.", "Every value leaves out spin–orbit coupling, which in r²SCAN+rVV10 hardly changes the host's gap.", "The host was relaxed with its symmetry kept. On a coarser k-mesh that both codes took, VASP's gap with the supercell's PAW files differs from our DFT code's in HSE06 by −0.019 eV (−1.0%), and in DD-RSH-CAM by −0.070 eV (−3.4%). The conduction-band bottom is set by our DFT code's gap, so depths below it from VASP's cells would change by as much against VASP's own.", "DD-RSH-CAM's share of exact exchange comes from the electronic permittivity in r²SCAN, and wasn't made self-consistent. Fitted to the screening in the random-phase approximation on r²SCAN's bands, its inverse range is 1.31 Å⁻¹.", "The search can still miss a lower structure. In 91 settled defects of a random sample, twelve further random starting structures at each charge that they held lowered the least energy at some Fermi level by over 0.1 eV in 11, in r²SCAN's first supercell. The median of those falls was 0.4 eV (17% of the gap), and the largest 1.9 eV. Counting unstable charges too, 27 of 424 states fell by over 0.1 eV. This record's values include no such further random structures.", "At a charge of +1, the stage with random starts replaced the search's earlier state, for a gain of under 0.5 eV. That earlier state didn't go on to any larger supercell or hybrid, where it could be the lower. ", "These energies are the first supercell's alone, at one k-point. ", "To scale any error here, 0.1 eV is 5.4% of this crystal's gap in HSE06. The tests and other runs of ours that the methods' notes cite mostly used earlier builds of the programs."], "on r²SCAN+rVV10": ["Aligned by the mean electrostatic potential, HSE06's valence-band top lies 0.30 eV below r²SCAN+rVV10's, and its conduction-band bottom 0.20 eV above r²SCAN+rVV10's, whose gap is 1.35 eV with the supercell's settings. Unless it is said below, a deep level stays put while those edges move, so its depth changes by that edge's shift.", "With r²SCAN+rVV10, VASP also ran the states that are stable or nearly so in a larger supercell, of 108 atoms whose images lie 13.9 Å apart, but at a charge of 0, a carrier that was held in the first cell didn't stay localised there by our test, which can be too strict. So they all keep the first cell's energies, of which that state's is less sure than usual. In the larger cell the trapped hole spread out. So it isn't settled that the hole traps itself, and its trapped structure may come from the first cell's small size.", "It isn't known whether the defect can turn positive.", "At a charge of −1, it has 6 S at 2.61 Å, where Hf had 6 S at 2.54 Å. At a charge of 0 the defect has the localised hole. It is shared by two S, which close from 3.64 to 3.36 Å and hold 27% and 25% of its orbital.", "At a charge of +1 it or the atoms near it can rearrange, but the best such structure that was found misses being stable by 0.33 eV where it comes nearest: it has 4 S at 2.41 to 2.56 Å, where Hf had 6 S at 2.54 Å (of which 2 S are now 3.21 to 3.39 Å away), and lies 1.0 Å off the site, and one S atom has moved 1.3 Å towards the defect's site, and two S have formed a bond of 2.11 Å.", "These further numbers aren't settled. The distortion that traps the hole costs 0.49 eV, so that its light would peak at 1.29 eV.", "At a charge of 0 the hole was trapped only in the first supercell, so it may be shallow, and that charge's energy and levels aren't settled.", "These numbers aren't settled, and are only for information. With the Fermi level at the valence-band top, the formation energy came out at 1.61 eV at a charge of 0. A localised carrier's energy is from an orbital of the distorted cell without it, and moves with its band edge from r²SCAN to HSE06. Counted from the valence-band top, the runs put the level (0/−1) at 0.07 eV.", "With the Fermi level less than 0.18 eV below the conduction-band bottom its energy is below zero, so it would form until it had pushed the Fermi level back.", "The chemical potentials rest on energies at 0 K in r²SCAN+rVV10, by our DFT code, of the elements, the host and any competing phases, each relaxed within its symmetry and searched for lower magnetic states in small cells. Those phases were picked from lists of known and predicted crystals by earlier calculations and learned potentials' estimates, so one may have been missed. Unmeasured cells that seem to be only the host with a little of the guest weren't counted."], "on HSE06": ["Our DFT code then relaxed the perfect cell and three of the defect's structures in HSE06, on the same lattice but without dispersion forces. The perfect cell's atoms moved by up to 0.01 Å, which gained 0.01 eV, and the defect's structures were given the same moves beforehand. The valence-band top and the gap of 1.86 eV are HSE06's by our DFT code for the crystal's own cell, whose atoms were relaxed likewise, but on a k-mesh and with its symmetry kept. That widened the gap by 0.01 eV.", "At each structure's end our DFT code searched for a lower electronic state, with the net spin free. The atoms were held in that search, so it can miss a state that is lower only once they have moved. For the states that count it found none more than 0.03 eV lower.", "With r²SCAN+rVV10, VASP also ran the states that are stable or nearly so in a larger supercell, of 108 atoms whose images lie 13.9 Å apart, but at a charge of 0, a carrier that was held in the first cell didn't stay localised there by our test, which can be too strict. So they all keep the first cell's energies, of which that state's is less sure than usual.", "As the Fermi level rises through the gap, the defect's charge goes from 0 to −1. (0/−1) is shallow: no deeper state of its hole was found, and a hydrogen-like model with a calculated band mass of 0.8 free-electron masses binds it by roughly 0.03 eV. No positive state was found to be stable in the gap (but no starting structure put a second hole into the first one's distortion).", "Counting from the valence-band top, the study from r²SCAN+rVV10's energies, in HSE06's gap of 1.85 eV on r²SCAN's structure, has (0/−1) at 0.07 eV. That study's energy at a charge of 0 isn't plain r²SCAN's, whose self-interaction tends to spread a carrier. The trapped hole's energy is taken from its orbital, as calculated in the same structure without that carrier. Not all of that study's levels are settled.", "At a charge of −1, it has 6 S at 2.61 Å, where Hf had 6 S at 2.55 Å.", "At a charge of +1 it can rearrange, but the best such structure that was found misses being stable by 0.07 eV where it comes nearest: it has 4 S at 2.42 to 2.54 Å, where Hf had 6 S at 2.55 Å (of which 2 S are now 3.22 to 3.43 Å away), and lies 1.0 Å off the site, and one S atom has moved 1.3 Å towards the defect's site, and two S have formed a bond of 2.10 Å.", "In HSE06 some of the charge is in a band at a charge of 0, so that state is left out.", "The defect's own relaxation in HSE06 gained 0.02 eV at +1 and 0.02 eV at −1.", "These further numbers aren't settled. A state at a charge of 0 isn't counted, since some of the charge is in a band. If it is counted, then by HSE06's own states, at +1, 0 and −1, (0/−1) lies 0.01 eV above the valence-band top. The energy of so spread a hole depends on the cell. At its one k-point, the perfect crystal's highest filled level lies 0.20 eV below the valence-band top, and the hole gains up to 0.11 eV by exchange with itself.", "A shallow level's depth isn't the hybrid's own, since the model takes the mass and permittivity that the study in r²SCAN used."], "on DD-RSH-CAM": ["Our DFT code then relaxed the perfect cell and three of the defect's structures in DD-RSH-CAM, on the same lattice but without dispersion forces. The perfect cell's atoms moved by up to 0.01 Å, which gained 0.02 eV, and the defect's structures were given the same moves beforehand. The valence-band top and the gap of 2.07 eV are DD-RSH-CAM's by our DFT code for the crystal's own cell, whose atoms were relaxed likewise, but on a k-mesh and with its symmetry kept. That hardly changed the gap. DD-RSH-CAM's share of exact exchange falls from 100% at short range to 13% at long range, which is the inverse of the crystal's electronic permittivity, and is half way between at 0.4 Å. Where a band edge is made of d levels whose shell isn't full, DD-RSH-CAM's gap can be far too wide: by 1 to 3 eV in the monoxides from MnO to NiO (Liu et al., 2020, J. Phys.: Condens. Matter 32, 015502). In our tests it is 0.7 eV too wide in TiO₂, whose shell is empty, and in LiCoO₂, whose cobalt has no moment, it is 6.5 eV where HSE06 gives 4.2.", "At each structure's end our DFT code searched for a lower electronic state, with the net spin free. The atoms were held in that search, so it can miss a state that is lower only once they have moved. For the states that count it found none more than 0.03 eV lower.", "With r²SCAN+rVV10, VASP also ran the states that are stable or nearly so in a larger supercell, of 108 atoms whose images lie 13.9 Å apart, but at a charge of 0, a carrier that was held in the first cell didn't stay localised there by our test, which can be too strict. So they all keep the first cell's energies, of which that state's is less sure than usual.", "As the Fermi level rises through the gap, the defect's charge goes from +1 to −1. (+1/−1) lies 0.09 eV above the valence-band top and 1.98 eV below the conduction-band bottom. It takes more than one electron at once, but there the charge 0 lies 0.06 eV higher by a hydrogen-like estimate, so near that a negative U isn't shown.", "Counting from the valence-band top, the study from r²SCAN+rVV10's energies, in HSE06's gap of 1.9 eV, has (0/−1) at 0.07 eV. That puts (0/−1) 1.79 eV below HSE06's conduction-band bottom. That study's energy at a charge of 0 isn't plain r²SCAN's, whose self-interaction tends to spread a carrier. The trapped hole's energy is taken from its orbital, as calculated in the same structure without that carrier. Not all of that study's levels are settled.", "At a charge of −1, it has 6 S at 2.61 Å, where Hf had 6 S at 2.55 Å. At a charge of +1, it has 4 S at 2.42 to 2.55 Å, where Hf had 6 S at 2.55 Å (of which 2 S are now 3.22 to 3.43 Å away), and lies 1.0 Å off the site, and one S atom has moved 1.3 Å towards the defect's site, and two S have formed a bond of 2.09 Å.", "In DD-RSH-CAM some of the charge is in a band at a charge of 0, so that state is left out.", "The defect's own relaxation in DD-RSH-CAM gained 0.02 eV at +1 and 0.01 eV at −1.", "These further numbers aren't settled. A state at a charge of 0 isn't counted, since some of the charge is in a band. If it is counted, then by DD-RSH-CAM's own states, at +1, 0 and −1, (+1/0) lies 0.05 eV above the valence-band top, and (0/−1) lies 0.13 eV above the valence-band top. The energy of so spread a hole depends on the cell. At its one k-point, the perfect crystal's highest filled level lies 0.21 eV below the valence-band top, and the hole gains up to 0.23 eV by exchange with itself.", "No starting structure put a second hole into the first one's distortion, so a state with two may lie lower than any here, which would deepen its level or add one.", "A charge of 0 came out stable in r²SCAN, and here its energy is only an estimate, so the level that skips it may be false.", "The level (+1/−1) lies so near the valence-band top that the charge +1 may not be stable.", "This In has no valence electron left to give once the defect's charge is −1, so at +1 the further holes are on the host's atoms."]}, "run_times": ["HSE06 single point, with a search for lower states, in our DFT code (54 atoms): 207 s on 8 vCPUs (AMD EPYC).", "HSE06 relaxation, with a search for lower states, in our DFT code, 4 runs (54 atoms): 173 to 933 s each on 8 vCPUs (AMD EPYC, Intel Xeon).", "HSE06 band edges of the host in our DFT code (3 atoms): 7 s on 16 vCPUs (AMD EPYC).", "HSE06 relaxation of the host's own cell in our DFT code (3 atoms): 13 s on 8 vCPUs (Intel Xeon).", "HSE06 band edges of the host in our DFT code (3 atoms): 11 s on 8 vCPUs (AMD EPYC).", "DD-RSH-CAM single point, with a search for lower states, in our DFT code (54 atoms): 289 s on 8 vCPUs (AMD EPYC).", "DD-RSH-CAM relaxation, with a search for lower states, in our DFT code, 4 runs (54 atoms): 166 to 1,207 s each on 8 vCPUs (AMD EPYC).", "DD-RSH-CAM band edges of the host in our DFT code (3 atoms): 7 s on 16 vCPUs (AMD EPYC).", "DD-RSH-CAM relaxation of the host's own cell in our DFT code (3 atoms): 11 s on 8 vCPUs (AMD EPYC).", "DD-RSH-CAM band edges of the host in our DFT code (3 atoms): 16 s on 8 vCPUs (Intel Xeon).", "HSE06 single point of a reference in our DFT code, 2 runs (1 to 2 atoms): 15 to 21 s each on 8 vCPUs (AMD EPYC).", "r²SCAN+rVV10 single point, with a search for lower states, in our DFT code, 3 runs (54 atoms): 104 to 157 s each on 8 vCPUs (Intel Xeon).", "r²SCAN+rVV10 single point of a reference in our DFT code, 2 runs (1 to 2 atoms): 3 to 5 s each on 8 vCPUs (AMD EPYC)."]}